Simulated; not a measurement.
{"step": "Si2Cl6* → 2 SiCl3*", "covered_by": "F*, 18 in the cell, or 13.2 a nm²", "face": "C54-TiSi₂(111)", "about": "Part of a network of reactions for the thermal atomic layer deposition of TiSi2 on itself. The slab was cut from the crystal at rev-vdW-DF2's lattice (a = 4.805, b = 8.267, c = 8.541 Å), and is 6.9 Å thick, with its lowest 42% of atoms held and Si outermost. In rev-vdW-DF2 it had the lowest surface energy of 26 endings of 9 low-index faces that aren't polar, each in its smallest cell, at chemical potentials midway between those of the film's equilibria with its two neighbouring solids. In rev-vdW-DF2's tests of this slab with Cl, CO and an adatom, a finer k-mesh than the energies' moved an energy of adsorption by up to 0.01 eV (1.1%), a wider cell (where the site was the same) by 0.006 eV (0.5%), and more held layers by 0.04 eV (3.5%), where the percentages are of those energies' mean size. The film is taken to be this form of the crystal, though it may grow in another, or be amorphous.", "method": "Plane-wave PAW DFT in our DFT code. rev-vdW-DF2 made the structures and vibrations, from starts that learned potentials proposed, and r²SCAN+rVV10, optB88-vdW and RPBE are single points on those structures. optB88-vdW is close kin to rev-vdW-DF2, so their agreement shows little. RPBE has no dispersion, so it binds large fragments too weakly, to the slab and to each other. A star marks what is adsorbed. Energies are electronic, with no zero-point energy unless they say so. PET-MAD ran with D3 dispersion. The slab is Ti24Si48, with its lowest 30 atoms held, in a cell of 1.36 nm² by 27.5 Å, with a dipole correction. Its k-mesh is 2×2 shifted for structures and 3×3 for energies, which are extrapolated from a Gaussian smearing of 0.2 eV. Each energy had a search for lower electronic states. rev-vdW-DF2's also tested for a magnet, and the other methods have spin only where it found one. In a bond or a structure the slab's atoms are marked (s) and the layer's (l), and z is from the slab's highest atom under the layer alone. Atoms count as bonded within 1.22 times the sum of their covalent radii plus 0.1 Å, and hollows of different stacking aren't told apart. Wavenumbers are with the slab held still, so by the reduced mass the stretch of a bond to one of its atoms is too low, by up to about half where that atom is much the lighter. The layer is held still too, so the stretch of a heavy atom's bond to one of its light atoms can be several times too low. The layer's copies are spectators, and whatever the equation names is added to them. Every structure has that same count, which stay whole on the slab but are arranged anew, and its energy is taken against the layer alone, as its own search arranged it, which needn't be the lowest way. What is added can squeeze the spectators into the rest of a small cell, which can cost more than on a wide face at this coverage. Only a metal atom that is added, bare or in a complex, may bond to spectators, and not if one of its ligands is their like. Any other bond to one counts as another species, and so as another step. Whether such a layer would form, or last at a process's temperature, isn't tested here. Each reactant and product is at its lowest found, in a cell of its own with the whole layer. But Si2Cl6* was sought by landing the free molecule, so a lower form may lie behind a barrier. A path may pass through such a form, and the values still count from the given one.", "the_layer_alone_in_rev-vdW-DF2": {"copies_by_their_bonds": {"F to 1 Si and 1 Ti": 10, "F to 1 Si": 8}, "it_rebuilds_the_face": "It moves atoms of the slab by up to about 1.6 Å."}, "search": "The learned potential PET-MAD began 36 scans and 80 guesses with the bonds half made, and refined the lowest.", "known_errors": ["Against 15 barriers of small molecules on Ru, Rh, Ir and NiAl, derived from measurements (three are those of functionals that match molecular beams, one of them RPBE), the mean absolute error was 0.41 eV (46% of the mean size) in rev-vdW-DF2, 0.50 (55%) in r²SCAN+rVV10, 0.35 (39%) in optB88-vdW and 0.16 (18%) in RPBE. On average rev-vdW-DF2 put the 7 from the gas 0.56 eV (77%) too low, the 5 splittings on the surface 0.29 eV (31%) too low and the 3 recombinations 0.28 eV (22%) too high. In rev-vdW-DF2, 29 differences between them of over 0.2 eV (0.87 on average) were 58% off, and 86% had the right sign. So rev-vdW-DF2 missed our pass mark (0.2 eV and 25%, with differences under 50% off and 85% right in sign). RPBE met it. Trends between faces are barely tested. No measured case had a halogen, a precursor or a large ligand, or was on Mo or a silicide.", "That check is of clean faces. Among spectators only two values were checked, water's binding among O on Ru and CO's barrier to burning among O on Rh (with 0.44 of a layer, against the measured 0.5), and the mean absolute error was 0.18 eV (20% of the mean size) in rev-vdW-DF2, 0.33 (37%) in r²SCAN+rVV10, 0.18 (21%) in optB88-vdW and 0.27 (30%) in RPBE. These are too few for a pass.", "A lower arrangement may exist. A fragment that is no step's reactant has seldom had such a start.", "Of 161 random states and tops on covered faces, a search twice as long from another seed found one lower by over 0.1 eV for 29 (18%), by 1.12 eV at most, and only a higher one for 25. It found one for 1 of the 2 that had none.", "In 14 random cases with no spin in the narrower cells, VASP's r²SCAN+rVV10 gave the saddles' heights over their two ends within 0.008 eV of this program's on average (1.0% of their mean size), and 0.04 eV at worst."], "outcome": "Its barrier is unknown, which doesn't show that the step is slow. The search with the potential found no path from these reactants to these products. That may mean that the layer leaves it no room or reacts with it, or only that the search failed.", "notes_on_the_results": {"doubts": ["Si2Cl6*, with the layer, moves an atom of the slab by about 2.02 Å, so it doesn't simply lie on the face as that was cut."]}, "run_times": ["a search for a fragment's layers with the learned potential PET-MAD (102 atoms): 4,499 s on 16 vCPUs (AMD EPYC).", "anneals by molecular dynamics, and relaxations with a learned potential, and not DFT (90 atoms): 86 s on one shared H100.", "relaxations with a learned potential, and not DFT (90 atoms): 2 s on one shared H100.", "rev-vdW-DF2 relaxation of a slab in our DFT code, 4 runs (90 atoms): 73 to 214 s each on 16 vCPUs (AMD EPYC).", "rev-vdW-DF2 single point on a slab in our DFT code, with a search for lower electronic states (90 atoms): 208 s on 16 vCPUs (AMD EPYC).", "a search for a fragment's poses with the learned potential PET-MAD (80 atoms): 564 s on 16 vCPUs (AMD EPYC).", "a search for a step's saddles with the learned potential PET-MAD, 2 runs (80 to 98 atoms): 3,281 to 4,076 s each on 16 vCPUs (AMD EPYC).", "a search for a fragment's poses among spectators with the learned potential PET-MAD (98 atoms): 932 s on 16 vCPUs (AMD EPYC)."]}